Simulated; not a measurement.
{"material": "A free film of polar orthorhombic (Pca2₁) ZrO2 with (111) faces, 8 layers of cations thick, with its lattice free, bare", "series": ["A free film of polar orthorhombic (Pca2₁) ZrO2 with (111) faces, 8 layers of cations thick, bare. What changes is the strain.", "A free film of polar orthorhombic (Pca2₁) ZrO2 with (111) faces, with its lattice free, bare. What changes is the thickness.", "A free film of a compound in the phase polar orthorhombic (Pca2₁) with (111) faces, 8 layers of cations thick, with its lattice free, bare. What changes is the compound.", "A free film of ZrO2 with faces that come from the fluorite cube's {111}, 8 layers of cations thick, with its lattice free, bare. What changes is the phase and its face."], "method": "Plane-wave PAW DFT in VASP 6.6.1, with static nuclei and a 600 eV cutoff, on a neutral periodic film of Zr32O64 with 14 Å of vacuum and a dipole correction. It was cut from the crystal's r²SCAN+rVV10 structure (indexed on a cell of 5.273, 5.062 and 5.085 Å at 90.0°, 90.0° and 90.0°), with a face of 7.175 × 7.310 Å at 60.8°. Energies are on a 1×2 k-mesh that is shifted off Γ. Levels are on a 2×2 one with Γ, which can miss a band's edge, and so are HSE06's energies, as differences from r²SCAN+rVV10's. One-shot HSE06 is HSE06's energy and levels on r²SCAN+rVV10's orbitals, without self-consistency. There is no vibrational energy, substrate or electrode. It began as the film that was found at that lattice with the help of the learned potential PET-MAD, whose search is in its own record, and r²SCAN+rVV10 then relaxed its atoms and its face's cell, with steps from PET-MAD. Areas are those before that, and its bonds are compared with the crystal's with that strain undone. Every atom was free, with no symmetry. The other functionals' values are single points on that structure and on its crystal's. By our own marks, a film keeps its phase if at most a twentieth of its middle layers' bonds break, as few are new, and as vectors they lie within 0.35 Å of the crystal's on average. A bond that moves by over 1.2 Å counts as broken.", "known_errors": ["r²SCAN+rVV10's bare surface energies, as means over Wulff shapes, against 17 measured on oxides, nearly all by calorimetry on powders: 28% off on average (our mark is 25%), and 7 are too large in size; the changes between them are 79% off (mark 50%), and 37 of 49 go the right way. This missed our marks. The measurements disagree too: monoclinic ZrO2 has 3.45 J/m² by its heat of solution (Radha et al., 2009), and 1.93 by that of adsorbing water (Drazin and Castro, 2015).", "r²SCAN+rVV10's shifts of the outer atoms, against 18 from diffraction on TiO2, Al2O3, MgO and ZnO: 64% off on average (our mark is 40%), and 12 are too large in size; 16 of 18 have the right sign. This missed our marks.", "The crystals' ionisation energies in HSE06, one-shot or self-consistent, against 9 from photoemission on oxides and GaN: 7% off on average (our mark is 10%), and 3 are too large in size; the changes between them are 71% off (mark 50%), and 24 of 27 go the right way. This missed our marks.", "A search with twice the effort, from another seed, found a lower form, by over 0.02 J/m², in 0 of 40 bare films that keep their phase. The largest gain was 0.00 J/m², or 0% of their mean surface energy.", "The records give the forms so found, but a film with no such start may have missed as much.", "In PBEsol, Quantum ESPRESSO's energies for each area differ from VASP's by 1.1% on average, in 82 of our bare films.", "On average over the 319 of our bare ZrO2 films that had both, one-shot HSE06 differs from self-consistent HSE06 by 0.2% in the energy for each area, +0.05 eV (+0.6%) in the ionisation energy and +0.12 eV (+2.4%) in the gap."], "doubts": ["Some of these results are doubtful; see the notes after them."], "thickness_at_the_crystal's_density_nm": 2.37, "r²SCAN+rVV10_phase": "Of the 137 bonds that its middle has as cut, it has broken 0, and it has made 0 new. As vectors they lie 0.12 Å from the crystal's. The coordination there is 6.6. So it keeps its phase.", "energies": {"about": "The film's energy over that of its crystal, for the area of its two faces, so it's their mean.", "excess_energy_J_per_m2": {"r²SCAN+rVV10": 1.668, "r²SCAN": 1.429, "PBEsol": 1.353, "LDA": 1.569, "one-shot HSE06": 1.302, "spread_as_percent_of_the_main_value": 22}, "the_compound's_usual_phase": "monoclinic (P2₁/c)", "the_film's_energy_over_that_phase's_crystal_meV_per_cation": {"r²SCAN+rVV10": 332.5, "r²SCAN": 305.1, "PBEsol": 293.9, "LDA": 320.2, "one-shot HSE06": 294.9}, "its_own_crystal's_part_of_that_meV_per_cation": {"r²SCAN+rVV10": 34.8, "r²SCAN": 50.0, "PBEsol": 52.3, "LDA": 40.1, "one-shot HSE06": 62.4}}, "r²SCAN+rVV10_stress": {"principal_strains_percent": [-0.24, -0.85], "energy_gained_by_freeing_the_lattice_meV_per_cation": 2.3}, "r²SCAN+rVV10_polarisation": {"the_crystal's_bound_charge_by_formal_charges": "0.91 e on each face of the cell (32 μC/cm²), positive on the bottom", "cations'_mean_shift_against_the_anions_along_x_y_and_the_normal_A": {"in_the_crystal": [0.205, -0.115, -0.169], "in_the_film's_middle": [0.195, -0.093, -0.06]}, "about_that_shift": "The film's is the crystal's, plus the mean change in each middle cation's offset from the centre of the 8 anions that are its nearest in the unstrained crystal.", "that_shift_in_the_middle_along_the_crystal's_as_percent_of_it": 73}, "levels_eV": {"the_top's_vacuum_over_the_bottom's": {"r²SCAN+rVV10": 2.71, "r²SCAN": 2.7, "PBEsol": 2.45, "LDA": 2.47}, "about_the_edges": "Against the vacuum beside each face. The film's own edges are its last filled and first empty levels, wherever in the film they lie. The crystal's edges are those of the bulk, placed by the mean potential at the middle layers' cations, so they leave out surface states and confinement.", "the_film's_own_edges": {"r²SCAN+rVV10": {"top": {"ionisation_energy": 7.22, "electron_affinity": 5.54}, "bottom": {"ionisation_energy": 4.52, "electron_affinity": 2.83}, "gap": 1.69}, "one-shot HSE06": {"top": {"ionisation_energy": 7.96, "electron_affinity": 5.07}, "bottom": {"ionisation_energy": 5.26, "electron_affinity": 2.37}, "gap": 2.89}}, "the_crystal's_edges": {"r²SCAN+rVV10": {"top": {"ionisation_energy": 8.77, "electron_affinity": 4.39}, "bottom": {"ionisation_energy": 6.06, "electron_affinity": 1.68}, "gap": 4.39}, "one-shot HSE06": {"top": {"ionisation_energy": 9.51, "electron_affinity": 3.91}, "bottom": {"ionisation_energy": 6.81, "electron_affinity": 1.2}, "gap": 5.6}}}, "r²SCAN+rVV10_structure": {"about": "Coordinations are Hoppe's effective ones, with their weighted bond lengths. An anion's charge is Bader's, with its hydrogens'. A face's anions are those down to 1.2 Å under its outer layer of cations.", "space_group_within_0.05_A": "P1", "its_cut_leaves_two_like_faces": false, "the_crystal": {"coordination": 6.8, "bond_A": 2.148, "bader_charge_e": 2.68, "anions": ["4 O on 3 cations at 2.12 Å, -1.33 e", "4 O on 4 cations at 2.19 Å, -1.35 e"]}, "layers_of_cations_from_the_top": {"coordination": [5.6, 6.6, 6.5, 6.6, 6.6, 6.6, 6.7, 5.5], "bond_A": [2.119, 2.136, 2.134, 2.135, 2.135, 2.137, 2.135, 2.112], "bader_charge_e": [2.65, 2.69, 2.68, 2.68, 2.68, 2.68, 2.68, 2.64]}, "spacings_between_them_A": [2.985, 3.0, 3.001, 3.002, 3.001, 3.003, 2.967], "their_changes_from_the_crystal's_percent": [0.6, 1.2, 1.2, 1.2, 1.2, 1.3, 0.0], "each_face's_anions_and_any_foreign_ones_inside": {"top": ["2 O on 2 cations at 2.00 Å, -1.25 e", "4 O on 3 cations at 2.15 Å, -1.34 e", "2 O on 4 cations at 2.20 Å, -1.34 e"], "bottom": ["2 O on 2 cations at 2.01 Å, -1.27 e", "3 O on 3 cations at 2.17 Å, -1.34 e", "3 O on 4 cations at 2.22 Å, -1.36 e"]}, "cell_A": [[7.145, 0.02, 0.0], [3.574, 6.345, 0.0], [0.0, 0.0, 37.2]], "fractional_positions": {"O": "0.2728 0.2183 0.8117; 0.7631 0.8919 0.8051; 0.3222 0.8058 0.8006; 0.8084 0.2782 0.8006; 0.1583 0.5909 0.7808; 0.6828 0.6220 0.7644; 0.5424 0.2084 0.7547; 0.1343 0.1285 0.7546; 0.9495 0.8984 0.7322; 0.4214 0.5801 0.7240; 0.0018 0.4865 0.7207; 0.4849 0.9410 0.7195; 0.8206 0.2805 0.6997; 0.3452 0.3013 0.6835; 0.8035 0.8147 0.6760; 0.2001 0.8913 0.6737; 0.6081 0.5857 0.6516; 0.0803 0.2672 0.6425; 0.6601 0.1733 0.6394; 0.1480 0.6220 0.6393; 0.4818 0.9646 0.6198; 0.0064 0.9816 0.6031; 0.4600 0.5009 0.5949; 0.8603 0.5800 0.5931; 0.2689 0.2689 0.5706; 0.7380 0.9546 0.5621; 0.3211 0.8588 0.5591; 0.8084 0.3078 0.5590; 0.1417 0.6499 0.5391; 0.6661 0.6672 0.5223; 0.1197 0.1853 0.5143; 0.5199 0.2654 0.5123; 0.9275 0.9538 0.4901; 0.3968 0.6416 0.4815; 0.9810 0.5437 0.4785; 0.4682 0.9930 0.4780; 0.8010 0.3354 0.4587; 0.3259 0.3530 0.4416; 0.7803 0.8694 0.4335; 0.1775 0.9519 0.4316; 0.5871 0.6381 0.4094; 0.0551 0.3286 0.4011; 0.6420 0.2289 0.3979; 0.1282 0.6784 0.3972; 0.4604 0.0209 0.3787; 0.9851 0.0401 0.3607; 0.4409 0.5520 0.3530; 0.8350 0.6388 0.3504; 0.2412 0.3205 0.3292; 0.7136 0.0161 0.3209; 0.3022 0.9133 0.3181; 0.7887 0.3658 0.3154; 0.1205 0.7117 0.2967; 0.6415 0.7295 0.2800; 0.4802 0.3287 0.2743; 0.1101 0.2182 0.2712; 0.8794 0.0279 0.2471; 0.9758 0.5803 0.2425; 0.4179 0.6345 0.2355; 0.4696 0.0499 0.2349; 0.7906 0.3976 0.2060; 0.2892 0.4037 0.1962; 0.1715 0.9837 0.1933; 0.8155 0.8265 0.1883", "Zr": "0.9947 0.9389 0.7854; 0.0127 0.4059 0.7822; 0.4782 0.9739 0.7822; 0.4912 0.4900 0.7794; 0.6772 0.6243 0.7059; 0.6627 0.1143 0.7043; 0.1601 0.1579 0.7002; 0.1461 0.6487 0.6978; 0.3375 0.3045 0.6243; 0.3263 0.7965 0.6229; 0.8188 0.8450 0.6207; 0.8055 0.3362 0.6178; 0.9967 0.9896 0.5441; 0.9855 0.4822 0.5424; 0.4787 0.5299 0.5398; 0.4667 0.0199 0.5366; 0.6567 0.6742 0.4632; 0.6462 0.1665 0.4616; 0.1382 0.2157 0.4594; 0.1257 0.7056 0.4561; 0.3175 0.3580 0.3828; 0.3048 0.8526 0.3812; 0.7985 0.9001 0.3784; 0.7874 0.3908 0.3751; 0.9739 0.0430 0.3015; 0.9754 0.5258 0.2999; 0.4565 0.5934 0.2991; 0.4510 0.0686 0.2941; 0.5748 0.2938 0.2233; 0.6668 0.7203 0.2225; 0.1309 0.2478 0.2164; 0.0833 0.7786 0.2134"}}, "notes_on_the_results": {"doubts": ["By formal charges, the crystal's polarisation and any moved ions leave over 11 μC/cm² on each face. So its energy and stress include those of the field and the changed polarisation throughout it, and aren't its faces' own."]}, "run_times": ["a crystal's r²SCAN+rVV10 relaxation in VASP, with steps from PET-MAD, 2 runs (12 atoms): 274 to 1,361 s each on 16 vCPUs (AMD EPYC).", "a search of the faces with the learned potential PET-MAD, 2 runs (96 atoms): 288 to 635 s each on 16 vCPUs (AMD EPYC).", "a film's r²SCAN+rVV10 relaxation in VASP, with steps from PET-MAD, 7 runs (96 atoms): 2,074 to 3,536 s each on 32 vCPUs (AMD EPYC, Intel Xeon).", "relaxations with the learned potential PET-MAD (96 atoms): 54 s on 8 vCPUs (Intel Xeon).", "a film's single points in VASP, in r²SCAN+rVV10, r²SCAN, PBEsol and the LDA, with Bader's charges by critic2 (96 atoms): 2,428 s on 32 vCPUs (Intel Xeon).", "a film's one-shot HSE06 single point in VASP, after one in r²SCAN+rVV10 (96 atoms): 2,612 s on 32 vCPUs (Intel Xeon).", "a crystal's single points in VASP, in r²SCAN+rVV10, r²SCAN, PBEsol and the LDA, with Bader's charges by critic2 (12 atoms): 209 s on 8 vCPUs (Intel Xeon).", "a crystal's one-shot HSE06 single point in VASP, after one in r²SCAN+rVV10, 3 runs (12 atoms): 171 to 297 s each on 8 vCPUs (AMD EPYC).", "a crystal's single points in VASP, in r²SCAN+rVV10, r²SCAN, PBEsol and the LDA, with Bader's charges by critic2, 2 runs (12 atoms): 179 to 240 s each on 16 vCPUs (AMD EPYC)."]}